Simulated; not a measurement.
{"material": "amorphous SiO₂/largely crystalline HfO₂ with an oxide layer of 75% Ho and 25% Ge", "family": "dipole layers between amorphous silica and largely crystalline hafnia", "design": {"dopant": "Ho", "codopant": "Ge", "share": 25}, "added_cations_1e14_per_cm2": {"Ge": 1.81, "Ho": 5.44}, "method": "Learned potentials made this structure. NEP89 quenched the two films, and PET-MAD relaxed them, and then, with every mass set to 25 u, melted the middle of the stack at 5000 K, held it at 3200 K for 4.5 ps, cooled it to 1400 K in 9 ps and then to 100 K, and relaxed it. r²SCAN in our DFT code at 500 eV (PAW, Γ point, dipole correction) then relaxed it for up to 12 steps, towards 0.12 eV/Å. Atoms tagged 0 stayed where the potentials put them, and those tagged 2 moved as one body. The undoped stacks' and crystalline oxides' values were calculated beforehand in our DFT code, with the same PAW files. A threshold shift is the vacuum step of a blank, which is the same stack with a layer of HfO₂, less this stack's. The learned potential is poor for open 4f shells, so it melted Y in place of Ho, and only the DFT relaxation tells the two apart. There Ho is trivalent, with its 4f electrons held in the core, so their levels are left out of the gap.", "check_against_measurements": "This method missed its check: for six elements, differences between mean shifts were 0.32 V off, where 0.25 was allowed and predicting no change gives 0.44. That supports a large change's direction, and not its size. The other quantities are unchecked. No measured shift was compared for Ge. No measured shift was compared for Ho.", "limits": "There is no silicon channel, gate metal or fixed charge, and the layer was put at the interface by hand. The potentials have no explicit long-range electrostatics. PET-MAD's energies favour large dipoles more than r²SCAN's do, so it probably exaggerates differences between layers. The slab's free faces can set its gap. The melt's height is fixed by an assumed volume for each oxide, which the added thickness mostly repeats.", "note": "This is one small glass. Its step scatters from glass to glass by 0.6 to 1.2 V, depending on the layer, so only the mean of many is a prediction. A state's shares are as our DFT code divides it among the atoms, and another division would give other shares.", "caution": "Some of these results are doubtful; see the notes after them.", "zero_of_the_shifts": "The blank only adds HfO₂ to HfO₂, which should shift nothing, yet its vacuum step lies 0.26 ± 0.05 V from that of the stack with no layer, for an unknown cause. So the zero of these shifts is unsure by about that much, and those from the blank were mostly more negative than the measured ones.", "threshold_shift_of_all_cells_V": {"mean": -0.332, "standard_error": 0.077, "cells": 127, "mean_from_the_stack_with_no_layer": -0.067}, "r2SCAN": {"vacuum_step_hafnia_less_silica_eV": -2.704, "slab_gap_eV": 3.583, "highest_filled_state_shares": {"Si": 0.04, "O": 0.96, "Hf": 0.0, "Ho": 0.01, "Ge": 0.0}, "lowest_empty_state_shares": {"Si": 0.0, "O": 0.4, "Hf": 0.6, "Ho": 0.0, "Ge": 0.0}, "threshold_shift_V": 1.224, "largest_force_left_eV_per_angstrom": 0.116, "dopants": {"Ge": {"effective_coordination_number": 3.92, "oxygen_bond_angstrom": 1.742, "share_of_its_oxygens_on_Si": 0.38, "share_of_its_oxygens_on_Hf": 0.5}, "Ho": {"effective_coordination_number": 4.94, "oxygen_bond_angstrom": 2.232, "share_of_its_oxygens_on_Si": 0.67, "share_of_its_oxygens_on_Hf": 0.33}}, "Si_O_Si_bridges": 40, "oxygens_on_one_Si": 16, "O_O_bonds": 0}, "structure_from_the_learned_potentials": {"cell_angstrom": [10.5, 10.5, 29.0], "elements": "Si O Si O O O O O O Si O O Si O O O Si O O O Si O O O Si O O O O O Si O Si Si Si Si Si Si O O O O O Si Si O O O Si O O Si O Si Si O O Si O Si O O O O Si O O O O O Si O O Hf O O O O O O O O Hf Hf O Hf O O Hf O O O O O O O O O Hf Hf Hf Hf Hf Hf Hf O Hf O O O O O Hf Hf Hf Hf O O O Hf O O O Hf O O O Hf O O O O O Hf Hf O O O O Hf O Hf O O O O Ho Ge Ge O O O O O O Ho O O Ho O Ho O O Ho Ho", "tags": "001010011000010001111111000001010000111000110110110101100110010001101110211221221112112121212112221212111221111211212211222211222212122112121221111111111111111111111", "positions_angstrom": [[4.132, 8.754, 5.917], [2.688, 8.373, 5.215], [3.77, 8.803, 15.039], [7.721, 10.191, 6.278], [7.17, 6.478, 12.248], [3.812, 10.216, 6.525], [1.936, 1.716, 6.036], [4.154, 2.864, 10.194], [2.869, 8.919, 13.623], [5.612, 3.394, 6.629], [0.353, 2.418, 8.125], [10.269, 0.332, 6.631], [8.254, 7.881, 8.452], [9.189, 2.778, 10.343], [8.756, 3.938, 7.888], [3.432, 5.638, 8.335], [9.342, 2.672, 8.719], [1.829, 2.56, 10.872], [1.643, 5.088, 12.094], [6.682, 2.301, 10.443], [0.838, 6.323, 11.333], [5.872, 4.776, 10.642], [9.738, 6.185, 11.494], [1.282, 6.268, 9.808], [0.407, 1.832, 6.587], [3.043, 1.366, 8.305], [9.001, 9.326, 8.435], [4.945, 4.82, 6.206], [0.233, 7.231, 5.537], [4.428, 2.387, 15.143], [9.237, 6.753, 5.975], [3.415, 7.885, 9.781], [8.638, 3.799, 6.261], [2.546, 6.866, 8.96], [3.883, 5.871, 6.78], [1.753, 7.31, 6.063], [1.268, 8.393, 13.531], [7.62, 9.756, 12.292], [0.179, 9.368, 14.095], [9.83, 2.774, 5.76], [2.514, 5.866, 5.885], [5.71, 3.415, 8.233], [0.318, 3.044, 13.14], [1.585, 3.384, 12.247], [7.04, 8.724, 6.059], [7.656, 9.498, 13.914], [1.323, 6.97, 14.426], [8.46, 1.379, 8.241], [5.629, 3.358, 9.849], [7.731, 3.093, 12.763], [4.424, 7.41, 6.805], [8.408, 7.101, 11.349], [5.634, 8.903, 5.255], [5.761, 5.608, 12.019], [7.998, 2.255, 11.41], [9.16, 6.843, 7.598], [8.917, 5.226, 5.547], [3.033, 1.716, 9.974], [7.899, 7.161, 9.828], [3.354, 1.25, 6.736], [6.888, 8.104, 7.581], [8.704, 8.61, 11.785], [7.098, 3.296, 5.964], [4.581, 2.198, 6.225], [8.854, 0.055, 7.391], [2.86, 3.349, 13.378], [3.277, 0.355, 10.749], [1.863, 7.658, 7.682], [8.22, 0.688, 11.826], [1.309, 7.753, 12.015], [2.936, 3.077, 15.014], [8.114, 7.74, 5.312], [9.3, 1.515, 23.73], [6.941, 1.306, 18.535], [8.205, 5.0, 20.113], [6.491, 1.513, 23.781], [9.301, 5.018, 23.728], [8.154, 8.506, 20.108], [1.561, 3.264, 21.969], [4.056, 8.514, 23.732], [6.801, 4.817, 16.187], [0.162, 5.108, 19.246], [1.392, 8.681, 17.66], [0.095, 10.262, 23.357], [7.851, 3.202, 18.282], [3.982, 3.278, 19.7], [4.051, 1.52, 23.726], [5.761, 9.957, 18.673], [7.928, 1.515, 22.258], [5.658, 7.072, 18.469], [4.092, 6.763, 21.772], [2.059, 10.136, 18.885], [9.307, 8.516, 23.731], [2.896, 5.013, 20.177], [2.797, 8.805, 16.291], [4.048, 5.018, 23.732], [6.49, 5.013, 23.782], [4.086, 3.271, 21.772], [6.945, 5.104, 18.099], [5.345, 6.764, 23.357], [7.096, 8.478, 18.237], [2.68, 5.016, 22.256], [9.489, 3.244, 19.501], [9.469, 6.706, 19.708], [3.962, 6.635, 19.503], [6.811, 3.265, 21.968], [0.098, 6.764, 23.353], [2.847, 1.586, 20.154], [0.112, 8.398, 19.357], [8.234, 1.457, 20.148], [6.308, 1.499, 16.595], [9.337, 3.263, 21.774], [1.506, 4.835, 17.698], [1.556, 1.46, 17.949], [7.928, 5.015, 22.257], [3.963, 10.426, 19.582], [9.34, 10.263, 21.773], [1.241, 5.015, 23.779], [7.39, 8.594, 16.321], [9.667, 10.24, 19.68], [1.241, 1.514, 23.785], [6.497, 8.516, 23.783], [6.814, 10.264, 21.965], [5.34, 3.265, 23.355], [3.643, 0.876, 17.547], [2.855, 4.568, 15.662], [6.816, 6.766, 21.971], [5.348, 10.263, 23.356], [1.564, 10.265, 21.969], [4.091, 10.261, 21.774], [0.185, 1.479, 19.599], [9.341, 6.766, 21.771], [5.357, 1.771, 19.621], [2.683, 8.516, 22.257], [2.677, 1.515, 22.258], [0.195, 5.142, 16.15], [2.371, 6.681, 18.114], [1.567, 6.766, 21.963], [8.265, 6.679, 18.123], [0.091, 3.263, 23.358], [10.327, 7.95, 16.584], [7.932, 8.515, 22.258], [1.247, 8.513, 23.78], [3.459, 8.472, 20.08], [1.808, 2.131, 15.7], [4.518, 6.656, 12.07], [4.067, 8.992, 11.391], [4.707, 0.965, 16.195], [10.311, 6.68, 15.394], [8.658, 1.76, 15.301], [2.709, 3.31, 18.122], [5.523, 4.825, 13.457], [0.391, 0.003, 17.113], [8.361, 10.305, 18.134], [5.229, 4.705, 19.061], [3.414, 5.776, 13.78], [4.626, 7.447, 14.854], [6.136, 9.412, 11.791], [9.086, 10.061, 15.572], [8.878, 6.534, 14.51], [6.756, 3.16, 14.7], [4.742, 10.105, 15.113], [0.16, 3.069, 17.698], [6.924, 7.441, 14.561], [10.284, 3.026, 15.206]]}, "structure_after_r2SCAN": {"cell_angstrom": [10.5, 10.5, 29.0], "elements": "Si O Si O O O O O O Si O O Si O O O Si O O O Si O O O Si O O O O O Si O Si Si Si Si Si Si O O O O O Si Si O O O Si O O Si O Si Si O O Si O Si O O O O Si O O O O O Si O O Hf O O O O O O O O Hf Hf O Hf O O Hf O O O O O O O O O Hf Hf Hf Hf Hf Hf Hf O Hf O O O O O Hf Hf Hf Hf O O O Hf O O O Hf O O O Hf O O O O O Hf Hf O O O O Hf O Hf O O O O Ho Ge Ge O O O O O O Ho O O Ho O Ho O O Ho Ho", "tags": "001010011000010001111111000001010000111000110110110101100110010001101110211221221112112121212112221212111221111211212211222211222212122112121221111111111111111111111", "positions_angstrom": [[4.132, 8.754, 5.917], [2.688, 8.373, 5.215], [3.984, 8.635, 14.811], [7.721, 10.191, 6.278], [7.263, 6.309, 12.21], [3.812, 10.216, 6.525], [1.936, 1.716, 6.036], [4.204, 2.821, 10.229], [3.043, 8.741, 13.422], [5.612, 3.394, 6.629], [0.353, 2.418, 8.125], [10.269, 0.332, 6.631], [8.254, 7.881, 8.452], [9.234, 2.791, 10.328], [8.756, 3.938, 7.888], [3.432, 5.638, 8.335], [9.342, 2.672, 8.719], [1.838, 2.441, 10.751], [1.694, 4.973, 12.003], [6.717, 2.184, 10.4], [0.859, 6.197, 11.261], [6.022, 4.685, 10.557], [9.766, 5.994, 11.396], [1.286, 6.194, 9.74], [0.407, 1.832, 6.587], [3.043, 1.366, 8.305], [9.001, 9.326, 8.435], [4.945, 4.82, 6.206], [0.233, 7.231, 5.537], [4.574, 2.202, 14.876], [9.237, 6.753, 5.975], [3.399, 7.87, 9.81], [8.638, 3.799, 6.261], [2.546, 6.866, 8.96], [3.883, 5.871, 6.78], [1.753, 7.31, 6.063], [1.422, 8.256, 13.43], [7.809, 9.689, 12.199], [0.419, 9.278, 14.056], [9.83, 2.774, 5.76], [2.514, 5.866, 5.885], [5.71, 3.415, 8.233], [0.389, 2.905, 13.022], [1.63, 3.27, 12.117], [7.04, 8.724, 6.059], [7.879, 9.626, 13.824], [1.512, 6.833, 14.32], [8.46, 1.379, 8.241], [5.678, 3.272, 9.824], [7.866, 2.901, 12.701], [4.424, 7.41, 6.805], [8.475, 6.958, 11.302], [5.634, 8.903, 5.255], [5.848, 5.468, 11.941], [8.072, 2.14, 11.308], [9.16, 6.843, 7.598], [8.917, 5.226, 5.547], [3.103, 1.66, 9.944], [7.896, 7.153, 9.824], [3.354, 1.25, 6.736], [6.888, 8.104, 7.581], [8.828, 8.431, 11.833], [7.098, 3.296, 5.964], [4.581, 2.198, 6.225], [8.854, 0.055, 7.391], [2.951, 3.198, 13.17], [3.439, 0.312, 10.726], [1.863, 7.658, 7.682], [8.372, 0.551, 11.556], [1.292, 7.626, 11.936], [3.07, 2.857, 14.773], [8.114, 7.74, 5.312], [9.7, 1.308, 23.395], [7.272, 1.141, 18.192], [8.549, 4.808, 19.798], [6.892, 1.306, 23.445], [9.701, 4.81, 23.392], [8.513, 8.313, 19.778], [1.962, 3.057, 21.633], [4.457, 8.307, 23.396], [7.12, 4.604, 15.927], [0.5, 4.924, 18.953], [1.754, 8.407, 17.533], [0.496, 10.055, 23.022], [8.181, 3.02, 17.984], [4.331, 3.068, 19.367], [4.452, 1.313, 23.391], [6.062, 9.762, 18.328], [8.329, 1.308, 21.922], [6.001, 6.848, 18.187], [4.493, 6.556, 21.436], [2.413, 9.931, 18.653], [9.707, 8.309, 23.395], [3.26, 4.796, 19.866], [3.039, 8.719, 16.075], [4.449, 4.811, 23.396], [6.89, 4.806, 23.446], [4.486, 3.064, 21.436], [7.284, 4.924, 17.81], [5.746, 6.557, 23.022], [7.401, 8.282, 17.977], [3.08, 4.808, 21.92], [9.824, 3.065, 19.201], [9.821, 6.527, 19.372], [4.311, 6.402, 19.182], [7.212, 3.058, 21.632], [0.498, 6.557, 23.017], [3.198, 1.392, 19.825], [0.508, 8.189, 19.218], [8.591, 1.254, 19.802], [6.507, 1.382, 16.3], [9.738, 3.056, 21.438], [1.8, 4.629, 17.362], [1.882, 1.262, 17.751], [8.328, 4.808, 21.921], [4.328, 10.219, 19.273], [9.74, 10.056, 21.438], [1.642, 4.808, 23.443], [7.654, 8.449, 16.08], [10.046, 10.081, 19.269], [1.641, 1.306, 23.449], [6.898, 8.309, 23.447], [7.215, 10.056, 21.63], [5.741, 3.058, 23.02], [3.926, 0.684, 17.275], [2.98, 4.345, 15.45], [7.216, 6.559, 21.635], [5.748, 10.056, 23.02], [1.965, 10.058, 21.633], [4.491, 10.054, 21.439], [0.55, 1.338, 19.385], [9.741, 6.559, 21.435], [5.707, 1.561, 19.316], [3.084, 8.309, 21.922], [3.078, 1.308, 21.922], [0.316, 4.968, 15.934], [2.71, 6.455, 17.805], [1.968, 6.559, 21.628], [8.589, 6.491, 17.814], [0.492, 3.056, 23.022], [10.637, 7.718, 16.532], [8.333, 8.308, 21.923], [1.648, 8.306, 23.445], [3.815, 8.243, 19.735], [1.98, 1.878, 15.46], [4.618, 6.526, 11.961], [4.228, 8.955, 11.317], [4.938, 0.781, 15.897], [10.46, 6.547, 15.257], [8.901, 1.543, 15.284], [3.002, 3.114, 17.834], [5.543, 4.598, 13.304], [0.566, -0.245, 17.182], [8.617, 10.113, 17.82], [5.545, 4.495, 18.707], [3.511, 5.63, 13.599], [4.828, 7.277, 14.657], [6.309, 9.216, 11.834], [9.33, 9.933, 15.482], [9.051, 6.624, 14.333], [6.827, 3.025, 14.518], [4.99, 9.921, 14.813], [0.469, 2.874, 17.426], [7.109, 7.593, 14.236], [10.436, 2.852, 15.083]]}, "notes_on_the_results": {"known_limit": "Where our DFT code holds a lanthanide's 4f shell in the core, it uses pslibrary's PAW files with an added f projector. That projector was set by agreement with VASP, so a repeat in VASP isn't wholly independent. "}, "run_times": ["melt and quench of 2 cells with the learned potential PET-MAD, 64 runs (165 atoms): 2,125 to 6,753 s each on 4 vCPUs (AMD EPYC, Intel Xeon).", "r²SCAN relaxation in our DFT code, 128 runs (165 atoms): 125 to 867 s each on 16 vCPUs (AMD EPYC, Intel Xeon).", "HSE06 single point in our DFT code, 4 runs (165 atoms): 452 to 1,089 s each on 16 vCPUs (AMD EPYC, Intel Xeon)."]}